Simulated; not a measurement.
{"formula": "ZnTe", "space_group": "P6_3mc", "property": "point defect", "of": {"defect": "F on Te's site"}, "method": {"name": "HSE06 supercell at one k-point, with the atoms held where r²SCAN+rVV10 left them after a search in PBEsol, and corrected for its size", "program": "VASP 6.6.1, with our DFT code for the band gap and the permittivities, and pydefect 0.10.1 for the correction", "known_error": "Twenty donors' levels were 0.13 eV from measured ones on average, but the eight deeper than 0.1 eV were 0.3 off and the worst 1.2."}, "notes": ["Charges from +1 to −1 were calculated, in a supercell of 48 atoms whose images lie 11.1 Å apart. There, at one mean-value k-point, away from Γ, VASP relaxed twelve defect structures with PBEsol, and then, with r²SCAN+rVV10, the best at each charge that the defect held. A relaxation stops, often at its first step in the second functional, once it is predicted to gain under 4 meV more in the first or 8 meV in the second, and that gain is counted. One that runs out of steps may have up to 50 meV left. The size correction (after Kumagai and Oba) uses a static permittivity of 9.8 to 10.3 by axis.", "Only the nearest neighbours are listed, so longer bonds may be left out.", "The remaining notes are on the crystal's structure and ground state.", "A real form can lie above another if it is made at high pressure or temperature. DFT can also misrank two forms, as r²SCAN puts rutile above anatase, and hcp Co above bcc.", "The gap in r²SCAN+rVV10 is typically 20 to 30% too narrow, by our tests.", "With spin–orbit coupling a gap in r²SCAN+rVV10 is usually too narrow, so it needn't be nearer the real one than the gap without."], "structure": {"cell": {"a": 4.288, "c": 7.065}, "sites": [["Zn", "2b", "1/3", "2/3", 0], ["Te", "2b", "1/3", "2/3", 0.3732]], "relaxed_in": "r²SCAN+rVV10", "starting_structure": "a measured one from the Crystallography Open Database"}, "values": {"host_band_gap_eV": 2.34, "stable_charges": [1, -1], "transition_levels": [{"charges": "+1/-1", "above_valence_band_eV": 1.38, "below_conduction_band_eV": 0.96}]}, "ground_state": {"method": "r²SCAN+rVV10", "program": "our DFT code", "energy_above_hull_meV_per_atom": 6, "magnetic_order": "none"}, "notes_on_the_results": {"notes": ["VASP then ran HSE06 on three of the defect's structures and on the perfect cell, with the atoms held. Those are the states that were stable in r²SCAN or might become so, and the hybrid hasn't tested any other charge. The valence-band top is the perfect cell's highest level, moved by r²SCAN's step from its k-point to the true top, and the gap of 2.3 eV is HSE06's by our DFT code. These values leave out spin–orbit coupling, which narrows the ground state's gap by 0.28 eV.", "As the Fermi level rises through the gap, the defect's charge goes from +1 to −1. (+1/−1) lies 1.38 eV above the valence-band top and 0.96 eV below the conduction-band bottom. It takes more than one electron at once (negative U), and there the charge 0 lies 0.53 eV higher.", "Counting from the valence-band top, the study from r²SCAN+rVV10's energies, in the same gap, has (+1/−1) at 1.21 eV.", "At a charge of +1, it has 2 Zn at 2.00 Å, where Te had 4 Zn at 2.63 Å (of which 2 Zn are now 3.72 to 3.83 Å away), and lies 0.9 Å off the site. At a charge of −1, it has 2 Zn at 2.01 Å, where Te had 4 Zn at 2.63 Å (of which 2 Zn are now 2.92 to 3.16 Å away), and lies 1.2 Å off the site, and one Zn atom has moved 1.4 Å off its site.", "The remaining notes are on the crystal's structure and ground state.", "The crystal lies 6 meV per atom above another structure of this formula, a measured one (COD 1540181) in space group F-43m."]}, "run_times": {"this_property": ["Our DFT code, r²SCAN single point, 2 runs (4 atoms): 5 s (108 k-points) and 8 s (486 k-points) on 4 vCPUs (AMD EPYC).", "Our DFT code, r²SCAN single point with band energies, 3 runs (4 atoms): from 5 s (108 k-points, bands at 3 k-points) to 9 s (108 k-points, bands at 64 k-points) on 4 vCPUs (AMD EPYC), summing to 21 s.", "Our DFT code, HSE06 single point with band energies (4 atoms, 108 k-points, bands at 2 k-points): 36 s on 16 vCPUs (AMD EPYC).", "Our DFT code, r²SCAN DFPT Γ-point phonons, permittivity and Born charges with their ground state (4 atoms, 196 k-points, 600-point k-mesh for the density and further k-points of its own for the field's response): 79 s on 4 vCPUs (AMD EPYC).", "pydefect, finite-size charge corrections, 13 runs: 2 to 3 s each on 4 vCPUs (AMD EPYC), summing to 33 s.", "Its runs, timed or not, include those on the perfect crystal, and the semilocal search for the defect's structures."]}}